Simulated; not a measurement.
{"formula": "Nb2V3Fe", "space_group": "R-3m", "property": "magnetic moments under pressure", "method": {"name": "r²SCAN, from cells of slightly less and more volume with the shape and atoms relaxed, at 0 K", "program": "dft", "known_error": "In our tests of r²SCAN on three strongly magnetic metals, the net moment's fall with pressure was within 12% of the measured one in two of them, but three times too small in YFe₂, and in 29 crystals whose d ln m/d ln V was 1 or more, another meta-GGA found no magnetic order in half, and typically differed by a factor of two in the rest."}, "notes": ["The remaining notes are on the crystal's structure and ground state.", "r²SCAN can give a metal moments that are too large, or that the real one lacks, and can choose the wrong order."], "structure": {"cell": {"a": 5.012, "c": 12.08}, "sites": [["Nb", "6c", 0, 0, 0.3733], ["V", "9d", 0.5, 0, 0.5], ["Fe", "3a", 0, 0, 0]], "relaxed_in": "r²SCAN", "starting_structure": "a calculated one from the Alexandria database"}, "values": {"log_moment_slope_with_log_volume": 4.01, "hydrostatic_bulk_modulus_GPa": 192}, "ground_state": {"method": "r²SCAN", "program": "dft", "energy_above_hull_meV_per_atom": 0, "magnetic_order": "antiferromagnetic"}, "notes_on_the_results": {"notes": ["With 2% less and more volume (steps of 0.02 in ln V), and the shape and atoms relaxed, in the same magnetic order, the pressure changes by +3.98 and −3.68 GPa, which is a bulk modulus of 192 GPa. Each 1% of volume changes a by 0.32% and c by 0.36%.", "The integral of the spin density's size, which is 0.39 μB per atom, changes by −8.52% when squeezed and by +7.54% when stretched, so d ln m/d ln V is 4.01."]}, "run_times": {"this_property": ["r²SCAN relaxation in a fixed cell, 7 runs (12 atoms, 500 k-points, spin-polarised): from 29 s to 46 s (both of those: 2 steps) on 16 vCPUs (Intel Xeon), summing to 4.4 min."]}}